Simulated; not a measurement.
{"material": "amorphous SiO₂/largely crystalline HfO₂ with an oxide layer of 75% Pm and 25% Pb", "family": "dipole layers between amorphous silica and largely crystalline hafnia", "design": {"dopant": "Pm", "codopant": "Pb", "share": 25}, "added_cations_1e14_per_cm2": {"Pb": 1.81, "Pm": 5.44}, "method": "Learned potentials made this structure. NEP89 quenched the two films, and PET-MAD relaxed them, and then, with every mass set to 25 u, melted the middle of the stack at 5000 K, held it at 3200 K for 4.5 ps, cooled it to 1400 K in 9 ps and then to 100 K, and relaxed it. r²SCAN in our DFT code at 500 eV (PAW, Γ point, dipole correction) then relaxed it for up to 12 steps, towards 0.12 eV/Å. Atoms tagged 0 stayed where the potentials put them, and those tagged 2 moved as one body. The undoped stacks' and crystalline oxides' values were calculated beforehand in our DFT code, with the same PAW files. A threshold shift is the vacuum step of a blank, which is the same stack with a layer of HfO₂, less this stack's. The learned potential is poor for open 4f shells, so it melted La in place of Pm, and only the DFT relaxation tells the two apart. There Pm is trivalent, with its 4f electrons held in the core, so their levels are left out of the gap.", "check_against_measurements": "This method missed its check: for six elements, differences between mean shifts were 0.32 V off, where 0.25 was allowed and predicting no change gives 0.44. That supports a large change's direction, and not its size. The other quantities are unchecked. No measured shift was compared for Pb. No measured shift was compared for Pm.", "limits": "There is no silicon channel, gate metal or fixed charge, and the layer was put at the interface by hand. The potentials have no explicit long-range electrostatics. PET-MAD's energies favour large dipoles more than r²SCAN's do, so it probably exaggerates differences between layers. The slab's free faces can set its gap. The melt's height is fixed by an assumed volume for each oxide, which the added thickness mostly repeats.", "note": "This is one small glass. Its step scatters from glass to glass by 0.6 to 1.2 V, depending on the layer, so only the mean of many is a prediction. A state's shares are as our DFT code divides it among the atoms, and another division would give other shares.", "caution": "Some of these results are doubtful; see the notes after them.", "zero_of_the_shifts": "The blank only adds HfO₂ to HfO₂, which should shift nothing, yet its vacuum step lies 0.26 ± 0.05 V from that of the stack with no layer, for an unknown cause. So the zero of these shifts is unsure by about that much, and those from the blank were mostly more negative than the measured ones.", "threshold_shift_of_all_cells_V": {"mean": -0.621, "standard_error": 0.069, "cells": 128, "mean_from_the_stack_with_no_layer": -0.356}, "r2SCAN": {"vacuum_step_hafnia_less_silica_eV": -1.383, "slab_gap_eV": 3.462, "highest_filled_state_shares": {"O": 0.96, "Si": 0.0, "Hf": 0.04, "Pm": 0.0, "Pb": 0.0}, "lowest_empty_state_shares": {"O": 0.4, "Si": 0.02, "Hf": 0.22, "Pm": 0.02, "Pb": 0.35}, "threshold_shift_V": 0.635, "largest_force_left_eV_per_angstrom": 0.076, "dopants": {"Pb": {"effective_coordination_number": 2.95, "oxygen_bond_angstrom": 2.309, "share_of_its_oxygens_on_Si": 0.6, "share_of_its_oxygens_on_Hf": 0.4}, "Pm": {"effective_coordination_number": 4.91, "oxygen_bond_angstrom": 2.334, "share_of_its_oxygens_on_Si": 0.45, "share_of_its_oxygens_on_Hf": 0.66}}, "Si_O_Si_bridges": 40, "oxygens_on_one_Si": 17, "O_O_bonds": 0}, "structure_from_the_learned_potentials": {"cell_angstrom": [10.5, 10.5, 29.0], "elements": "O Si Si O Si Si O O O O O O O O Si Si O Si O O Si O Si O O O O O O O O O Si Si Si Si O Si O O O O O O O O O Si Si Si O O Si O Si Si Si O O Si O Si O O O O O O O O Si O O O O Hf O Hf Hf O O Hf O O Hf O O O O O O O O O Hf O O O O Hf Hf O Hf Hf Hf O O Hf O Hf O O Hf Hf Hf O Hf O Hf Hf O Hf O O O O O O O O O O O O Hf O O Hf O O Hf Hf O O O Pm O O Pb O O Pm O Pm O O Pm O O O Pm Pb Pm", "tags": "0011110101001001111010101000011110000011100111111000010001011110000010012121122121112112222211121212122112222122222112121111111221211112222112121111111111111111111", "positions_angstrom": [[3.792, 8.636, 7.476], [7.759, 6.128, 5.743], [9.68, 1.077, 9.22], [7.13, 1.436, 12.486], [10.483, 8.821, 8.757], [7.996, 5.232, 10.967], [2.529, 9.743, 5.547], [4.137, 5.392, 9.708], [0.84, 8.974, 7.351], [9.73, 7.354, 8.841], [9.82, 1.981, 7.879], [0.315, 0.647, 5.859], [9.021, 6.171, 11.736], [5.934, 2.507, 5.453], [5.158, 8.145, 8.218], [1.528, 0.031, 10.908], [6.554, 5.898, 10.675], [3.166, 1.196, 8.904], [2.99, 10.456, 10.012], [5.305, 6.587, 7.835], [1.625, 10.073, 13.904], [7.894, 6.068, 7.354], [5.509, 5.822, 16.456], [7.062, 10.428, 5.407], [2.247, 1.315, 11.915], [6.581, 5.103, 5.295], [7.075, 1.338, 7.605], [5.059, 8.904, 5.17], [7.426, 7.683, 5.334], [5.038, 7.971, 9.859], [8.316, 2.847, 15.669], [6.14, 10.439, 9.83], [2.764, 2.785, 11.381], [0.003, 4.905, 5.882], [1.467, 10.311, 6.632], [2.9, 5.617, 5.676], [6.392, 8.9, 7.475], [5.436, 4.038, 5.761], [4.06, 3.331, 12.132], [7.089, 8.77, 12.289], [8.641, 1.652, 10.302], [0.161, 3.307, 5.729], [8.515, 2.015, 5.556], [4.76, 7.199, 16.949], [7.804, 3.791, 11.699], [1.344, 1.041, 14.592], [2.907, 2.586, 9.737], [7.41, 2.304, 11.136], [6.077, 1.235, 8.901], [7.073, 1.446, 5.987], [10.377, 5.223, 7.481], [4.625, 1.343, 8.185], [3.629, 8.592, 5.84], [8.757, 4.915, 9.545], [6.535, 8.962, 5.836], [9.963, 1.967, 6.259], [4.356, 5.309, 8.1], [3.163, 9.594, 14.025], [9.2, 5.596, 5.161], [6.24, 9.962, 16.874], [0.538, 1.058, 10.096], [5.034, 6.452, 10.62], [9.37, 10.026, 8.786], [1.372, 5.433, 5.208], [4.016, 4.548, 5.089], [2.956, 5.472, 7.302], [5.168, 4.098, 7.376], [2.117, 0.875, 7.706], [0.795, 9.028, 14.916], [3.246, 7.139, 5.269], [9.157, 5.873, 8.334], [5.984, 5.994, 14.934], [4.281, 7.395, 23.911], [9.334, 7.41, 14.773], [0.783, 10.209, 23.866], [9.701, 5.672, 19.897], [0.673, 6.62, 16.864], [0.783, 3.589, 22.376], [4.283, 8.841, 22.389], [9.407, 4.571, 18.179], [6.035, 5.004, 21.894], [1.057, 7.976, 18.399], [7.671, 5.992, 20.024], [3.672, 1.517, 17.128], [4.282, 3.588, 22.378], [8.58, 10.358, 14.662], [2.505, 8.96, 17.274], [6.035, 10.254, 21.904], [0.782, 4.955, 23.851], [7.78, 10.209, 23.865], [7.785, 4.956, 23.851], [2.533, 5.003, 21.895], [0.754, 4.12, 20.3], [0.831, 4.629, 15.021], [2.751, 4.92, 19.793], [7.78, 2.151, 23.907], [10.3, 9.625, 17.582], [7.78, 7.396, 23.909], [6.755, 0.979, 16.534], [6.032, 6.251, 23.481], [9.228, 9.005, 15.902], [4.28, 2.149, 23.909], [0.783, 8.843, 22.391], [0.687, 4.5, 17.059], [7.355, 1.549, 14.565], [2.533, 2.474, 22.094], [9.533, 7.728, 22.099], [7.782, 8.842, 22.39], [9.531, 10.255, 21.909], [6.141, 4.619, 19.627], [6.032, 7.728, 22.098], [2.532, 10.255, 21.906], [9.532, 6.25, 23.481], [9.531, 1.008, 23.49], [2.532, 6.251, 23.481], [8.677, 1.048, 18.862], [9.447, 9.726, 19.576], [0.782, 2.151, 23.905], [8.579, 2.732, 17.685], [6.032, 1.004, 23.488], [4.526, 6.068, 19.649], [0.854, 6.703, 14.706], [4.519, 4.492, 16.341], [1.354, 6.45, 19.595], [0.844, 6.871, 12.784], [0.056, 2.535, 17.102], [5.574, 2.436, 14.677], [9.531, 2.476, 22.095], [4.286, 10.207, 23.863], [1.53, 3.835, 11.828], [4.283, 4.955, 23.851], [4.386, 3.562, 20.234], [5.623, 9.975, 18.378], [9.569, 7.616, 19.035], [3.644, 8.404, 15.739], [9.533, 5.003, 21.893], [6.03, 2.476, 22.094], [7.781, 3.59, 22.376], [2.533, 7.729, 22.099], [2.34, 4.221, 17.97], [5.132, 2.609, 16.601], [2.532, 1.006, 23.489], [7.672, 9.22, 20.281], [0.782, 7.395, 23.91], [0.808, 9.235, 20.098], [6.471, 1.145, 19.927], [6.426, 2.967, 18.154], [7.514, 8.918, 16.997], [0.268, 2.856, 13.517], [5.296, 9.564, 15.646], [4.388, 6.69, 12.044], [4.349, 4.977, 13.71], [2.878, 6.785, 14.849], [1.626, 0.799, 16.94], [6.512, 5.567, 17.719], [6.272, 2.475, 9.984], [5.304, 9.707, 11.788], [7.601, 3.32, 20.297], [0.854, 9.012, 10.126], [0.963, 9.876, 12.393], [9.187, 8.369, 12.495], [1.032, 5.881, 10.89], [6.306, 7.666, 18.992]]}, "structure_after_r2SCAN": {"cell_angstrom": [10.5, 10.5, 29.0], "elements": "O Si Si O Si Si O O O O O O O O Si Si O Si O O Si O Si O O O O O O O O O Si Si Si Si O Si O O O O O O O O O Si Si Si O O Si O Si Si Si O O Si O Si O O O O O O O O Si O O O O Hf O Hf Hf O O Hf O O Hf O O O O O O O O O Hf O O O O Hf Hf O Hf Hf Hf O O Hf O Hf O O Hf Hf Hf O Hf O Hf Hf O Hf O O O O O O O O O O O O Hf O O Hf O O Hf Hf O O O Pm O O Pb O O Pm O Pm O O Pm O O O Pm Pb Pm", "tags": "0011110101001001111010101000011110000011100111111000010001011110000010012121122121112112222211121212122112222122222112121111111221211112222112121111111111111111111", "positions_angstrom": [[3.792, 8.636, 7.476], [7.759, 6.128, 5.743], [9.683, 1.067, 9.199], [7.158, 1.292, 12.338], [10.455, 8.82, 8.73], [8.075, 5.172, 10.935], [2.529, 9.743, 5.547], [4.167, 5.403, 9.716], [0.84, 8.974, 7.351], [9.703, 7.358, 8.843], [9.82, 1.981, 7.879], [0.315, 0.647, 5.859], [9.174, 6.051, 11.673], [5.934, 2.507, 5.453], [5.158, 8.145, 8.218], [1.56, 0.005, 10.852], [6.664, 5.868, 10.552], [3.179, 1.179, 8.883], [2.998, 10.443, 9.979], [5.305, 6.587, 7.835], [1.966, 9.946, 13.739], [7.894, 6.068, 7.354], [5.984, 5.778, 16.075], [7.062, 10.428, 5.407], [2.24, 1.345, 11.871], [6.581, 5.103, 5.295], [7.075, 1.338, 7.605], [5.059, 8.904, 5.17], [7.426, 7.683, 5.334], [5.094, 7.965, 9.863], [8.669, 2.785, 15.511], [6.153, 10.432, 9.794], [2.832, 2.782, 11.31], [0.003, 4.905, 5.882], [1.467, 10.311, 6.632], [2.9, 5.617, 5.676], [6.392, 8.9, 7.475], [5.436, 4.038, 5.761], [4.132, 3.288, 12.061], [7.42, 8.675, 12.075], [8.655, 1.685, 10.244], [0.161, 3.307, 5.729], [8.515, 2.015, 5.556], [5.253, 7.174, 16.561], [7.798, 3.747, 11.687], [1.712, 0.853, 14.536], [2.927, 2.583, 9.678], [7.404, 2.277, 11.074], [6.074, 1.233, 8.888], [7.073, 1.446, 5.987], [10.377, 5.223, 7.481], [4.625, 1.343, 8.185], [3.629, 8.592, 5.84], [8.805, 4.845, 9.5], [6.535, 8.962, 5.836], [9.963, 1.967, 6.259], [4.356, 5.309, 8.1], [3.518, 9.486, 13.632], [9.2, 5.596, 5.161], [6.552, 9.831, 16.481], [0.533, 1.024, 10.088], [5.152, 6.434, 10.587], [9.352, 10.026, 8.745], [1.372, 5.433, 5.208], [4.016, 4.548, 5.089], [2.956, 5.472, 7.302], [5.168, 4.098, 7.376], [2.117, 0.875, 7.706], [1.271, 8.813, 14.732], [3.246, 7.139, 5.269], [9.157, 5.873, 8.334], [6.445, 5.884, 14.555], [4.719, 7.273, 23.425], [9.715, 7.395, 14.401], [1.221, 10.087, 23.38], [10.099, 5.649, 19.474], [1.044, 6.504, 16.509], [1.221, 3.467, 21.89], [4.721, 8.719, 21.903], [9.808, 4.578, 17.795], [6.473, 4.882, 21.409], [1.466, 7.895, 17.972], [8.087, 5.951, 19.626], [4.021, 1.434, 16.797], [4.72, 3.466, 21.893], [9.007, 10.37, 14.371], [2.927, 8.922, 16.941], [6.473, 10.132, 21.419], [1.22, 4.833, 23.365], [8.218, 10.086, 23.38], [8.223, 4.834, 23.366], [2.971, 4.881, 21.41], [1.203, 4.012, 19.807], [1.161, 4.494, 14.69], [3.181, 4.861, 19.326], [8.218, 2.029, 23.421], [10.713, 9.592, 17.214], [8.218, 7.274, 23.424], [6.986, 0.87, 16.164], [6.47, 6.129, 22.995], [9.611, 8.97, 15.552], [4.718, 2.027, 23.424], [1.221, 8.721, 21.906], [1.08, 4.398, 16.708], [7.688, 1.539, 14.357], [2.971, 2.352, 21.608], [9.971, 7.606, 21.614], [8.22, 8.72, 21.904], [9.969, 10.133, 21.424], [6.556, 4.547, 19.204], [6.47, 7.606, 21.612], [2.97, 10.133, 21.421], [9.97, 6.128, 22.996], [9.969, 0.885, 23.004], [2.97, 6.128, 22.995], [8.994, 0.921, 18.516], [9.85, 9.631, 19.172], [1.22, 2.029, 23.42], [8.98, 2.726, 17.51], [6.47, 0.882, 23.002], [4.998, 6.015, 19.201], [1.196, 6.585, 14.354], [4.919, 4.508, 16.041], [1.792, 6.396, 19.191], [1.162, 6.82, 12.444], [0.449, 2.437, 16.914], [5.951, 2.536, 14.417], [9.969, 2.354, 21.61], [4.724, 10.085, 23.377], [1.588, 3.812, 11.697], [4.721, 4.832, 23.366], [4.79, 3.491, 19.772], [5.979, 9.829, 18.008], [9.968, 7.56, 18.591], [3.994, 8.298, 15.385], [9.971, 4.881, 21.408], [6.468, 2.353, 21.609], [8.219, 3.468, 21.891], [2.971, 7.607, 21.613], [2.788, 4.156, 17.516], [5.439, 2.585, 16.308], [2.97, 0.884, 23.003], [8.063, 9.101, 19.816], [1.22, 7.273, 23.424], [1.227, 9.125, 19.68], [6.882, 0.96, 19.454], [6.763, 2.84, 17.826], [7.871, 8.835, 16.611], [0.497, 2.623, 13.347], [5.645, 9.439, 15.216], [4.618, 6.64, 12.052], [4.663, 4.905, 13.562], [3.234, 6.634, 14.567], [1.982, 0.73, 16.783], [6.996, 5.503, 17.328], [6.265, 2.487, 9.94], [5.602, 9.601, 11.769], [8.12, 3.235, 19.778], [0.81, 8.998, 10.108], [1.114, 9.814, 12.328], [9.503, 8.214, 12.204], [1.178, 5.72, 10.604], [6.762, 7.559, 18.535]]}, "notes_on_the_results": {"known_limit": "Where our DFT code holds a lanthanide's 4f shell in the core, it uses pslibrary's PAW files with an added f projector. That projector was set by agreement with VASP, so a repeat in VASP isn't wholly independent. "}, "run_times": ["melt and quench of 2 cells with the learned potential PET-MAD, 64 runs (163 atoms): 2,333 to 4,987 s each on 4 vCPUs (AMD EPYC, Intel Xeon).", "r²SCAN relaxation in our DFT code, 128 runs (163 atoms): 156 to 1,598 s each on 16 vCPUs (AMD EPYC, Intel Xeon).", "HSE06 single point in our DFT code, 4 runs (163 atoms): 1,265 to 1,348 s each on 16 vCPUs (AMD EPYC, Intel Xeon)."]}